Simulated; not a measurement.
{"formula": "GdPd3", "space_group": "Pm-3m", "property": "relaxed structure and ground state", "method": {"name": "PBE0", "program": "dft", "in_general": "The crystal is relaxed with density functional theory in a plane-wave PAW code, using PBE0, a hybrid functional with a quarter of exact exchange, with spin. DFT starts from a learned potential's guess (PET-MAD or PET-OMat) where that lies near the starting structure, and from the starting structure too where the guess goes far. A few collinear magnetic orders are tried wherever a moment survives, and the relaxation keeps the starting symmetry unless such an order lowers it. All this is at 0 K, for perfectly ordered crystals, without zero-point energy, spin–orbit coupling, a Hubbard U or long-range dispersion forces. Here r²SCAN relaxes each crystal first and searches its magnetic orders. PBE0 then relaxes it again on a coarser k-mesh, and its energy is corrected to the usual mesh by the change that r²SCAN shows between the two. In HSE06, where we tested it, that leaves an error of about 2 meV per atom in an insulator, and up to 20 in a metal. Where both functionals give a crystal no moments and a gap of over 0.15 eV, and r²SCAN shows that the coarser mesh displaces its structure, that is corrected in the same way."}, "notes": ["PBE0 began from r²SCAN's result, and ran on a coarser k-mesh. Its energy is corrected to the usual mesh by the change that r²SCAN shows between the two, which in a metal leaves it uncertain by 5 to 20 meV per atom."], "values": {"volume_Å3_per_atom": 17.52, "density_g_per_cm3": 11.29, "formation_energy_eV_per_atom": -1.008, "band_gap_eV": 0.0, "magnetic_order": "ferromagnetic", "net_spin_moment_μB_per_formula_unit": 7.08, "largest_atomic_spin_moment_μB": 7.03}, "structure": {"cell": {"a": 4.123}, "sites": [["Gd", "1a", 0, 0, 0], ["Pd", "3c", 0, 0.5, 0.5]], "relaxed_in": "PBE0", "starting_structure": "a measured one from the Crystallography Open Database", "before_relaxation": {"space_group": "Pm-3m", "cell": {"a": 4.08}, "sites": [["Gd", "1a", 0, 0, 0], ["Pd", "3c", 0, 0.5, 0.5]]}}, "measured": ["Measured at an unlisted temperature: a = 4.080 Å (Pramana, Journal of Physics 22, 329, 1984; COD 1522422). The relaxed volume is 3.2% larger."], "notes_on_the_results": {"notes": ["Relaxed GdPd₃: space group Pm-3m, 4 atoms in the primitive cell, 17.52 Å³ per atom, 11.29 g/cm³", "Neighbours: Gd has 12 Pd at 2.92 Å [cuboctahedron]. Pd has 4 Gd at 2.92 Å and 8 Pd at 2.92 Å [cuboctahedron].", "Formation energy: −1.008 eV per atom, from ferromagnetic hcp Gd (space group P6_3/mmc) and fcc Pd (space group Fm-3m, ferromagnetic in the lowest state that our search found in PBE0, unlike the real metal).", "Magnetism: undecided, since PBE0 can't rank its best parallel and opposed orders. The results here are for the one that is ferromagnetic, with a net moment of 7.08 μB per formula unit (μ₀M = 1.177 T). The moments within atomic spheres, whose radii are about 0.4 of each atom's shortest bond and so grow with it, are Gd 7.03 μB. r²SCAN searched the magnetic orders from four collinear starts, and its best with opposed spins was then relaxed in PBE0 too. In PBE0 that lies 8.9 meV per Gd above parallel spins, give or take 80 on these k-meshes, which is too little to rank them. In r²SCAN itself, the best order with opposed spins lies 0.5 meV per Gd below parallel spins.", "r²SCAN had relaxed the crystal to 17.42 Å³ per atom.", "Band gap (PBE0): none, so it is a metal."]}, "run_times": {"this_calculation": ["r²SCAN single point, 10 runs (spin-polarised): from 4 s (4 atoms, 500 k-points, light settings) to 24 s (8 atoms, 576 k-points) on 4 vCPUs (AMD EPYC), summing to 1.7 min.", "r²SCAN single point (8 atoms, 1,728 k-points, spin-polarised): 31 s on 16 vCPUs (Intel Xeon).", "r²SCAN relaxation (4 atoms, 9×9×9 k-mesh, spin-polarised, 5 steps): 9 s on 4 vCPUs (AMD EPYC).", "r²SCAN relaxation (4 atoms, 3,456 k-points, spin-polarised, 5 steps): 8 s on 16 vCPUs (AMD EPYC).", "PBE0 single point, 2 runs (8 atoms, 250 k-points, spin-polarised): 3.3 to 11 min each on 32 vCPUs (Intel Xeon).", "PBE0 single point, 2 runs (4 atoms, 500 k-points, spin-polarised): 41 s each on 16 vCPUs (AMD EPYC).", "PBEsol+U single point, 4 runs (spin-polarised): from 3 s to 8 s (both of those: 8 atoms, 16 k-points) on 4 vCPUs (AMD EPYC), summing to 20 s.", "PBEsol+U search for the lowest filling of the orbitals, 2 runs (spin-polarised, light settings): 3 s (4 atoms, 32 k-points) and 6 s (8 atoms, 16 k-points) on 4 vCPUs (AMD EPYC).", "PBE0 relaxation (4 atoms, 500 k-points, spin-polarised, 4 steps): 2.4 min on 16 vCPUs (AMD EPYC).", "PBE0 relaxation (8 atoms, 250 k-points, spin-polarised, 4 steps): 6.6 min on 32 vCPUs (AMD EPYC).", "Together these used 12 vCPU-hours."]}}